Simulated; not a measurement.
{"formula": "Ca2NiCu4Ga3", "space_group": "P-4m2", "property": "optical response and colour of a metal", "method": {"name": "r²SCAN", "program": "dft", "known_error": "In our tests on 21 metals, its reflectance near 633 nm missed the measured one by 4 percentage points in the median, but by 19 to 28 in copper, TiN and AuAl₂, and in an earlier test by 38 in VN."}, "notes": ["The spectrum is that of independent particles, without local fields or spin–orbit coupling. The free electrons' damping isn't calculated, but taken as 0.1 eV. The transitions between bands are smeared by 0.1 eV, and their lifetimes, which would smooth peaks and dips, are left out.", "A reflectance is a flat surface's at normal incidence, and the colour is that of its mirror reflection in daylight. They and ε are means over polarisations. The film is free-standing and has that mean ε, and the sunlight is AM1.5G. The sphere is far smaller than the wavelength, and a value for a range is a mean over photon energy.", "r²SCAN puts the filled d bands of Cu too high, so any transitions from them begin too low, in a true metal by some tenths of an eV.", "The lowest plasmon is taken as the first energy at which ε₁ rises through zero with an ε₂ under 2, or under 5 if that zero is sharp. The strongest peak of energy loss can lie far higher. Over 8 eV ε₁ often grazes zero, so the plasmon can be many eV wide, and another zero could have counted. Its energy hasn't been tested against measurement."], "values": {"unscreened_plasma_energy_of_free_electrons_eV": 5.76, "least_unscreened_plasma_energy_over_polarisations_eV": 4.29, "polarisation_of_plasmon_and_onset": "across c", "lowest_plasmon_eV": 13.18, "interband_onset_eV": null, "reflectance_percent": {"450 nm": 65, "550 nm": 71, "633 nm": 73, "650 nm": 73}, "permittivity_at_633_nm": {"ε1": -14, "ε2": 13}, "interband_ε2": {"0.5 eV": 87, "0.75 eV": 40, "1 eV": 28, "1.25 eV": 24, "1.5 eV": 21, "2 eV": 12, "3 eV": 4.8, "5 eV": 5.7}, "plasmonic_quality_−ε1/ε2_at_633_nm": 1.1, "colour_CIELAB": {"L*": 87, "a*": 0, "b*": 5, "C*": 5}, "sunlight_absorbed_by_an_opaque_piece_percent": 26, "daylight_through_a_10_nm_film_percent": 33, "width_of_hyperbolic_range_eV": 0.0, "absorption_of_a_small_sphere_in_water_um2_per_um3": {"400 to 700 nm": 26, "700 to 1350 nm": 3.5}, "mean_interband_ε2_from_800_to_2500_nm": 35}, "structure": {"cell": {"a": 4.022, "c": 10.367}, "sites": [["Ca", "2g", 0, 0.5, 0.2442], ["Ni", "1a", 0, 0, 0], ["Cu", "1c", 0.5, 0.5, 0.5], ["Cu", "1d", 0, 0, 0.5], ["Cu", "2g", 0, 0.5, 0.868], ["Ga", "1b", 0.5, 0.5, 0], ["Ga", "2g", 0, 0.5, 0.6329]], "relaxed_in": "r²SCAN", "starting_structure": "a calculated one from the Alexandria database"}, "ground_state": {"method": "r²SCAN", "program": "dft", "energy_above_hull_meV_per_atom": 97, "magnetic_order": "none"}, "notes_on_the_results": {"notes": ["The free electrons' plasma energy is 5.76 eV (6.4 across c and 4.3 along c). The plasmon is given for light polarised across c, where the crystal conducts best. With the transitions between bands, the lowest plasmon lies at 13.18 eV, where that polarisation's ε₁ rises through zero and ε₂, with the free electrons' part, is 0.75.", "Up to 8 eV, the mean ε₂ of the transitions between bands has a local peak of 6.6 at 4.4 eV. For light polarised across c, the ε₂ of the transitions between bands is already over 1 at 0.3 eV, the lowest energy that is looked at, so no onset is given. A clear window, in which it stays under 1 just above the plasmon, is looked for only where the plasmon lies under 5 eV.", "At 633 nm, depending on the polarisation, it reflects 72% across c and 74% along c, a contrast of 2 points.", "Between 0.5 and 5 eV, a small sphere of it in water absorbs with its most prominent peak at 3.48 eV, where its cross-section for each volume is 74 μm² per μm³ and ε is −2.5 + 4.8i for the polarisation that absorbs most. The sphere's plasmon needs ε₁ near −3.5 and a small ε₂.", "From 3.73 eV to 4.31 eV, ε₁ is negative for one polarisation and positive for another. But to count as hyperbolic it has to be larger in size than ε₂ in both, and no such range is 0.05 eV wide. Within that stretch it comes nearest at 3.96 eV, where ε is −1.0 + 5.1i across c and 0.56 + 6.0i along c."]}, "run_times": {"this_property": ["r²SCAN single point with independent-particle optics (10 atoms, 384 k-points, 192-point k-mesh for the optics, 147 bands, k·p interpolation between the k-points): 69 s on 4 vCPUs (AMD EPYC)."]}}